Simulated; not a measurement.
{"formula": "YbTe", "space_group": "Fm-3m", "property": "the optical frequencies, with the atoms that move in each", "method": {"name": "lattice dynamics at Γ, starting from the crystal as relaxed in HSEsol", "program": "our DFT code", "run_in": "HSEsol", "as_run": ["Our DFT code calculated the vibrations at Γ by perturbation theory in HSEsol, for the relaxed crystal."], "in_general": "The harmonic frequencies at the zone centre of the primitive cell are calculated in the ground state's own method and magnetic order, for a metal or an insulator. They leave out the longitudinal shift, anharmonicity and the rest of the zone, so they can't show that a crystal is stable. Against 15 or more crystals' measurements, r²SCAN's and HSE06's highest frequency was typically 2 or 3% off, more if soft. Our DFT code gives the force constants, or VASP the forces on displaced atoms, from which our own scripts take them. The scripts impose the crystal's symmetry and the acoustic sum rule, and find the modes."}, "notes": ["Our DFT code calculated the vibrations at Γ by perturbation theory in HSEsol, for the relaxed crystal."], "structure": {"cell": {"a": 6.309}, "sites": [["Yb", "4a", 0, 0, 0], ["Te", "4b", 0.5, 0.5, 0.5]], "relaxed_in": "HSEsol", "starting_structure": "a measured one from the Crystallography Open Database"}, "values": {"lowest_optical_vibration_at_Γ_in_cm⁻¹": 110, "highest_vibration_at_Γ_without_the_longitudinal_shift_in_cm⁻¹": 110}, "notes_on_the_results": {"notes": ["Optical vibrations at Γ in cm⁻¹: 110 (×3). Its kinetic energy is 58% Te and 42% Yb.", "Each element's frequency in cm⁻¹, if one of its atoms moved in every primitive cell, all in step, with the other atoms held, as a root mean square over sites and directions: Yb 71 and Te 83. The root mean square of all the frequencies at Γ, with the three acoustic ones as zero, is 78 cm⁻¹."]}, "run_times": {"this_calculation": ["Our DFT code, HSEsol DFPT Γ-point phonons with their ground state (2 atoms, 9×9×9 k-mesh): 90 s on 32 vCPUs (AMD EPYC)."]}}